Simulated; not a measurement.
{"formula": "RbKRuBr6", "space_group": "C2", "property": "magnetic ground state among collinear orders", "method": {"name": "r²SCAN+rVV10", "program": "dft", "known_error": "On insulators without a U in our tests, it told rightly whether a magnet has a net moment or is an antiferromagnet in 124 of 135, missed measured ordered moments by 0.4 μB on average, and gave an order to 9 of 22 that really have none. Its competing phases and elements may have used any of our builds. Put on one zero, their energies agreed within 0.13 meV per atom in nine of ten, but about one magnetic run in fifty ended in another state."}, "notes": ["The moments are spins alone, and a site's is that within a sphere whose radius is about 0.4 of its atom's shortest bond. That holds only a third to three quarters of a 4d or 5d ion's spin.", "A label such as Br2 counts that element's sites, in the structure's order.", "Without a U, the gap in r²SCAN+rVV10 of a compound with moments on an open d shell can be several times too narrow."], "caution": "Some of these results are doubtful; see the notes after them.", "structure": {"cell": {"a": 8.373, "b": 10.988, "c": 7.317, "beta": 100.94}, "sites": [["Rb", "2a", 0, 0, 0], ["K", "2b", 0, 0.6805, 0.5], ["Ru", "2b", 0, 0.2637, 0.5], ["Br", "4c", 0.1616, 0.2649, 0.2438], ["Br", "4c", 0.179, 0.4224, 0.6737], ["Br", "4c", 0.1828, 0.1055, 0.6713]], "relaxed_in": "r²SCAN+rVV10", "starting_structure": "a calculated one from the Alexandria database"}, "values": {"magnetic_order": "antiferromagnetic", "kind_of_order_is_decided_in_this_method": true, "net_moment_μB_per_formula_unit": 0.0, "site_moments_μB": {"Ru": [1.37, -1.37], "Br2": [0.03, -0.03], "Br1": [0.03, -0.03]}, "list_of_orders": [{"order": "spins opposed in all of the Ru–Ru pairs at 6.91 Å and none at 7.32 Å", "energy_meV_per_magnetic_atom": -8.5}, {"order": "the ground state's order (spins opposed in all of the Ru–Ru pairs at 6.91 Å and all at 7.32 Å)", "energy_meV_per_magnetic_atom": -8.4}, {"order": "spins opposed in half of the Ru–Ru pairs at 6.91 Å and none at 7.32 Å", "energy_meV_per_magnetic_atom": -4.9}, {"order": "spins opposed in none of the Ru–Ru pairs at 6.91 Å and all at 7.32 Å", "energy_meV_per_magnetic_atom": -0.3}, {"order": "parallel spins", "energy_meV_per_magnetic_atom": 0}]}, "ground_state": {"method": "r²SCAN+rVV10", "program": "dft", "energy_above_hull_meV_per_atom": 112}, "notes_on_the_results": {"notes": ["By their coarse meshes of k-points, the list's energies can be several meV off.", "The crystal's relaxation began in space group P312 with 9 atoms in the primitive cell, and didn't keep that symmetry.", "Spins are opposed in all of the Ru–Ru pairs at 6.91 Å and in all at 7.32 Å. With its spins parallel, the net moment is 2.00 μB per formula unit, which counts the spin outside the spheres too.", "This is the lowest state found from 20 collinear starts. The list's distances and energies, per Ru, are from rougher runs with fewer k-points, on one structure close to the final one. With the two compared states relaxed and with the full k-points, this state lies 7.7 meV per Ru below parallel spins. The order that is lowest in the list has no final run to set against this one, so the pattern of the opposed spins is in doubt.", "Parallel spins gain 148 meV per Ru on leaving the crystal's symmetry, under which the electrons share a degenerate level's orbitals equally. That comes from filling some of those orbitals rather than others, together with the distortion, and mostly from the filling if the atoms hardly move. The comparison of the orders allows for it.", "The ground state leaves out spin–orbit coupling, which is strong on Ru, and can change or remove the moments, and with them the order and any gap."]}}